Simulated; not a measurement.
{"material": "amorphous SiO₂/largely crystalline HfO₂ with an oxide layer of 50% Ag and 50% Sr, at 10.9×10¹⁴ cations/cm²", "family": "thinner and thicker dipole layers between amorphous silica and largely crystalline hafnia", "design": {"dopant": "Ag", "codopant": "Sr", "share": 50, "cations": 12}, "added_cations_1e14_per_cm2": {"Ag": 5.44, "Sr": 5.44}, "method": "Learned potentials made this structure. NEP89 quenched the two films, and PET-MAD relaxed them, and then, with every mass set to 25 u, melted the middle of the stack at 5000 K, held it at 3200 K for 4.5 ps, cooled it to 1400 K in 9 ps and then to 100 K, and relaxed it. r²SCAN at 500 eV (PAW, Γ point, dipole correction) then relaxed it for up to 12 steps, towards 0.12 eV/Å. Atoms tagged 0 stayed where the potentials put them, and those tagged 2 moved as one body. The undoped stacks' and crystalline oxides' values were calculated beforehand in the DFT code, with the same PAW files. A threshold shift is the vacuum step of a blank, which is the same stack with a layer of HfO₂, less this stack's. The blank's layer has as many cations as this one. What HSE06 adds to the blank is taken from a blank with eight. No cell was tested for whether bonds still join the silica to the hafnia.", "check_against_measurements": "At this dose the method failed its check. With La, Al and Y, mean shifts from the blank were 0.37 V off, where predicting no shift gives 0.29, though the three came out in the measured order. From the stack with no layer, which wasn't the check's zero, they were 0.20 V off. The measured values were interpolated or scaled from other doses, and the other elements and quantities are unchecked at this one. No measured shift was compared for Ag. Measured with Sr alone, in other stacks: the most negative of five caps of unknown dose (Kirsch et al., Applied Physics Letters, 2008), whose shifts were 0.25 to 0.6 V in size (Sivasubramani et al., VLSI Symposium 2007).", "limits": "There is no silicon channel, gate metal or fixed charge, and the layer was put at the interface by hand. The potentials have no explicit long-range electrostatics. PET-MAD's energies favour large dipoles more than r²SCAN's do, so it probably exaggerates differences between layers. The slab's free faces can set its gap. The melt's height is fixed by an assumed volume for each oxide, which the added thickness mostly repeats.", "note": "This is one small glass. Its step scatters from glass to glass by 0.6 to 1.2 V, depending on the layer, so only the mean of many is a prediction. A state's shares are as the DFT code divides it among the atoms, and another division would give other shares.", "zero_of_the_shifts": "The blank only adds HfO₂ to HfO₂, which should shift nothing, yet its vacuum step lies 0.41 ± 0.05 V from that of the stack with no layer, for an unknown cause. So the zero of these shifts is unsure by about that much, and those from the blank were mostly more negative than the measured ones.", "threshold_shift_of_all_cells_V": {"mean": -1.502, "standard_error": 0.084, "cells": 121, "mean_from_the_stack_with_no_layer": -1.075}, "r2SCAN": {"vacuum_step_hafnia_less_silica_eV": -1.076, "slab_gap_eV": 2.754, "highest_filled_state_shares": {"O": 0.41, "Si": 0.01, "Hf": 0.02, "Sr": 0.0, "Ag": 0.55}, "lowest_empty_state_shares": {"O": 0.49, "Si": 0.04, "Hf": 0.04, "Sr": 0.06, "Ag": 0.36}, "threshold_shift_V": -0.393, "largest_force_left_eV_per_angstrom": 0.146, "dopants": {"Ag": {"effective_coordination_number": 2.8, "oxygen_bond_angstrom": 2.227, "share_of_its_oxygens_on_Si": 0.76, "share_of_its_oxygens_on_Hf": 0.41}, "Sr": {"effective_coordination_number": 4.98, "oxygen_bond_angstrom": 2.512, "share_of_its_oxygens_on_Si": 0.75, "share_of_its_oxygens_on_Hf": 0.36}}, "Si_O_Si_bridges": 39, "oxygens_on_one_Si": 18, "O_O_bonds": 0}, "structure_from_the_learned_potentials": {"cell_angstrom": [10.5, 10.5, 30.0], "elements": "O O Si O O O O O O O Si O O O Si Si O O Si Si O O Si Si O O Si O Si Si O Si Si Si Si Si O Si Si O Si O Si O O O O O Si O O O O O O Si O O O O O O O Si O O Si O O O O O O Hf Hf Hf O O O Hf O O O O O Hf O O O Hf Hf Hf O O O Hf O O O O O Hf O O O O O O O Hf O O O O Hf O Hf O O Hf Hf O O O Hf O O O O O Hf O Hf Hf Hf Hf O Hf O O O Hf O Hf Sr Sr O O O Sr Ag Ag O Sr O Sr O Sr O Ag O Ag O Ag Ag", "tags": "101000101101001011110110100000111000111111111010111100001000001000010111221122212111221111121222212112122121221211111212211122222221111211122221111111111111111111111", "positions_angstrom": [[8.504, 8.753, 10.079], [10.096, 2.97, 6.112], [0.055, 2.947, 9.694], [10.276, 7.886, 8.236], [8.275, 9.634, 7.592], [0.673, 5.413, 7.354], [7.408, 3.854, 10.824], [6.567, 9.819, 5.447], [1.328, 6.386, 9.789], [4.876, 3.876, 15.51], [7.968, 6.648, 6.461], [3.526, 8.456, 16.816], [10.433, 0.871, 7.657], [6.603, 4.826, 8.453], [3.023, 7.481, 15.565], [10.237, 1.318, 6.102], [0.463, 6.224, 12.291], [0.58, 4.101, 10.729], [8.788, 9.545, 13.459], [1.303, 5.507, 11.158], [8.426, 7.992, 5.606], [6.853, 5.61, 15.226], [7.96, 5.62, 16.474], [3.906, 7.888, 8.011], [4.001, 7.353, 11.901], [9.047, 0.356, 5.478], [1.273, 0.52, 8.488], [5.052, 3.951, 6.632], [8.095, 9.594, 5.979], [8.754, 8.41, 8.544], [5.19, 5.392, 10.591], [4.563, 8.63, 11.022], [4.275, 5.738, 11.869], [2.573, 0.771, 5.948], [4.541, 2.48, 7.083], [5.128, 10.182, 6.112], [3.07, 0.516, 17.292], [5.268, 5.275, 14.86], [7.665, 7.938, 11.193], [1.817, 6.617, 16.246], [6.719, 5.092, 10.094], [7.593, 6.375, 10.74], [4.238, 9.909, 17.175], [2.826, 5.043, 11.645], [5.082, 5.285, 13.211], [2.347, 10.496, 7.384], [4.37, 6.573, 15.311], [4.578, 6.407, 7.862], [10.194, 1.457, 12.236], [8.415, 8.103, 12.613], [9.632, 2.487, 13.352], [9.736, 1.994, 10.707], [7.896, 7.128, 8.03], [5.435, 1.147, 6.794], [3.135, 2.264, 6.286], [9.962, 4.317, 7.075], [7.431, 10.024, 14.107], [4.354, 2.448, 8.689], [2.32, 7.533, 7.773], [6.473, 6.124, 6.104], [8.878, 5.3, 6.351], [1.109, 0.936, 5.267], [4.192, 8.473, 9.484], [0.96, 6.769, 8.248], [9.624, 3.639, 8.521], [4.681, 8.892, 6.998], [5.628, 5.337, 7.255], [1.38, 2.166, 9.088], [3.78, 10.468, 5.188], [2.689, 8.44, 14.353], [1.269, 1.149, 12.32], [1.444, 10.17, 9.802], [5.666, 5.704, 22.801], [6.92, 2.202, 24.382], [0.654, 5.197, 17.153], [5.892, 2.15, 20.646], [8.389, 5.706, 22.988], [5.666, 2.203, 22.8], [5.628, 0.453, 24.757], [0.627, 5.702, 20.647], [5.627, 7.459, 24.757], [1.717, 7.376, 20.782], [4.485, 2.243, 19.176], [9.907, 9.144, 18.992], [0.374, 3.955, 24.749], [9.505, 7.455, 23.275], [4.712, 9.694, 18.779], [9.676, 7.405, 21.025], [7.224, 2.153, 19.009], [3.068, 0.607, 19.455], [8.577, 0.527, 19.292], [6.923, 9.201, 24.382], [7.028, 0.483, 20.866], [3.141, 2.205, 22.997], [5.669, 9.2, 22.799], [9.503, 3.954, 23.274], [0.374, 0.454, 24.75], [9.69, 2.338, 19.288], [8.39, 9.204, 22.989], [4.467, 3.891, 21.208], [7.473, 6.022, 19.843], [4.253, 7.457, 23.287], [5.34, 10.231, 16.088], [8.07, 7.453, 24.805], [2.815, 3.955, 24.809], [4.958, 7.498, 20.976], [5.627, 3.957, 24.758], [9.716, 4.075, 21.119], [8.068, 3.955, 24.801], [1.666, 9.203, 24.382], [6.978, 3.841, 20.882], [0.373, 7.454, 24.75], [1.98, 9.42, 19.071], [1.73, 0.508, 21.002], [5.766, 5.561, 20.697], [10.083, 9.263, 14.416], [0.597, 2.249, 20.717], [0.417, 5.699, 22.793], [4.626, 5.311, 19.098], [1.667, 5.702, 24.381], [6.922, 5.705, 24.382], [1.783, 4.007, 21.017], [4.455, 0.425, 21.096], [9.417, 10.493, 12.286], [9.504, 0.455, 23.276], [3.138, 9.207, 22.996], [2.814, 0.455, 24.812], [3.139, 5.706, 22.995], [0.413, 2.202, 22.795], [8.07, 0.453, 24.804], [4.255, 0.455, 23.288], [9.735, 0.412, 21.033], [8.629, 7.494, 19.129], [0.686, 9.171, 20.63], [5.794, 9.382, 20.627], [4.255, 3.957, 23.285], [9.185, 0.613, 17.327], [3.219, 3.873, 19.56], [1.942, 2.272, 19.155], [0.416, 9.2, 22.794], [8.387, 2.204, 22.988], [1.668, 2.204, 24.381], [2.813, 7.455, 24.81], [8.381, 3.942, 19.424], [3.078, 1.538, 10.774], [3.326, 7.36, 18.991], [7.736, 4.392, 17.503], [9.899, 5.597, 18.844], [1.901, 5.317, 18.814], [0.725, 9.919, 16.86], [9.959, 7.25, 14.938], [9.621, 2.08, 15.58], [6.178, 8.582, 11.312], [5.204, 9.24, 13.916], [3.98, 9.925, 11.741], [9.004, 4.648, 12.578], [9.466, 5.369, 15.818], [1.342, 9.127, 12.252], [7.335, 8.987, 19.403], [7.394, 0.15, 16.405], [0.924, 3.416, 16.598], [6.253, 2.365, 9.703], [8.054, 7.058, 17.224], [2.939, 3.35, 16.119], [6.002, 2.638, 17.062]]}, "structure_after_r2SCAN": {"cell_angstrom": [10.5, 10.5, 30.0], "elements": "O O Si O O O O O O O Si O O O Si Si O O Si Si O O Si Si O O Si O Si Si O Si Si Si Si Si O Si Si O Si O Si O O O O O Si O O O O O O Si O O O O O O O Si O O Si O O O O O O Hf Hf Hf O O O Hf O O O O O Hf O O O Hf Hf Hf O O O Hf O O O O O Hf O O O O O O O Hf O O O O Hf O Hf O O Hf Hf O O O Hf O O O O O Hf O Hf Hf Hf Hf O Hf O O O Hf O Hf Sr Sr O O O Sr Ag Ag O Sr O Sr O Sr O Ag O Ag O Ag Ag", "tags": "101000101101001011110110100000111000111111111010111100001000001000010111221122212111221111121222212112122121221211111212211122222221111211122221111111111111111111111", "positions_angstrom": [[8.495, 8.738, 10.081], [10.096, 2.97, 6.112], [0.014, 2.875, 9.66], [10.276, 7.886, 8.236], [8.275, 9.634, 7.592], [0.673, 5.413, 7.354], [7.269, 3.896, 10.887], [6.567, 9.819, 5.447], [1.222, 6.385, 9.807], [4.5, 4.001, 15.327], [7.968, 6.648, 6.461], [3.167, 8.614, 16.524], [10.433, 0.871, 7.657], [6.603, 4.826, 8.453], [2.707, 7.565, 15.34], [10.237, 1.318, 6.102], [0.156, 6.025, 12.21], [0.614, 3.972, 10.679], [8.592, 9.562, 13.471], [1.141, 5.43, 11.117], [8.426, 7.992, 5.606], [6.546, 5.744, 14.946], [7.629, 5.855, 16.201], [3.906, 7.888, 8.011], [3.959, 7.417, 11.797], [9.047, 0.356, 5.478], [1.273, 0.52, 8.488], [5.052, 3.951, 6.632], [8.095, 9.594, 5.979], [8.754, 8.41, 8.544], [5.027, 5.368, 10.462], [4.499, 8.734, 10.97], [4.137, 5.797, 11.729], [2.573, 0.771, 5.948], [4.541, 2.48, 7.083], [5.128, 10.182, 6.112], [2.548, 0.673, 16.993], [4.969, 5.37, 14.681], [7.56, 7.982, 11.165], [1.518, 6.712, 16.05], [6.605, 5.103, 10.09], [7.402, 6.423, 10.739], [3.761, 10.118, 16.896], [2.674, 5.128, 11.644], [4.913, 5.292, 13.046], [2.347, 10.496, 7.384], [4.079, 6.686, 15.092], [4.578, 6.407, 7.862], [10.042, 1.495, 12.178], [8.261, 8.113, 12.611], [9.394, 2.551, 13.217], [9.626, 1.909, 10.601], [7.896, 7.128, 8.03], [5.435, 1.147, 6.794], [3.135, 2.264, 6.286], [9.962, 4.317, 7.075], [7.175, 10.121, 13.909], [4.354, 2.448, 8.689], [2.32, 7.533, 7.773], [6.473, 6.124, 6.104], [8.878, 5.3, 6.351], [1.109, 0.936, 5.267], [4.147, 8.552, 9.44], [0.96, 6.769, 8.248], [9.624, 3.639, 8.521], [4.681, 8.892, 6.998], [5.628, 5.337, 7.255], [1.376, 2.13, 9.078], [3.78, 10.468, 5.188], [2.361, 8.406, 14.051], [1.137, 1.277, 12.261], [1.404, 10.141, 9.777], [5.081, 5.905, 22.509], [6.335, 2.403, 24.09], [0.194, 5.38, 16.876], [5.329, 2.363, 20.362], [7.804, 5.907, 22.695], [5.081, 2.404, 22.508], [5.043, 0.654, 24.465], [0.082, 5.898, 20.372], [5.042, 7.66, 24.464], [1.173, 7.573, 20.517], [3.931, 2.438, 18.892], [9.362, 9.35, 18.729], [-0.211, 4.156, 24.456], [8.92, 7.655, 22.983], [4.206, 9.917, 18.497], [9.126, 7.604, 20.745], [6.688, 2.364, 18.744], [2.521, 0.799, 19.166], [8.016, 0.714, 19.049], [6.338, 9.402, 24.09], [6.458, 0.695, 20.586], [2.556, 2.406, 22.704], [5.084, 9.4, 22.506], [8.918, 4.155, 22.982], [-0.211, 0.655, 24.457], [9.141, 2.537, 19.034], [7.805, 9.404, 22.696], [3.906, 4.097, 20.92], [6.916, 6.226, 19.536], [3.668, 7.658, 22.994], [4.863, 10.465, 15.814], [7.485, 7.654, 24.513], [2.23, 4.156, 24.516], [4.391, 7.697, 20.679], [5.042, 4.158, 24.465], [9.157, 4.294, 20.833], [7.483, 4.155, 24.508], [1.08, 9.404, 24.09], [6.416, 4.052, 20.591], [-0.212, 7.655, 24.457], [1.454, 9.59, 18.801], [1.174, 0.698, 20.709], [5.214, 5.767, 20.403], [9.684, 9.224, 14.605], [0.053, 2.445, 20.434], [-0.168, 5.899, 22.5], [4.086, 5.492, 18.804], [1.082, 5.903, 24.089], [6.337, 5.905, 24.09], [1.232, 4.191, 20.747], [3.886, 0.618, 20.809], [9.376, 10.478, 12.338], [8.919, 0.656, 22.984], [2.553, 9.408, 22.704], [2.229, 0.656, 24.519], [2.554, 5.907, 22.703], [-0.172, 2.403, 22.502], [7.485, 0.654, 24.512], [3.67, 0.656, 22.995], [9.171, 0.607, 20.766], [8.099, 7.69, 18.85], [0.139, 9.358, 20.358], [5.24, 9.581, 20.349], [3.67, 4.158, 22.993], [8.673, 0.85, 17.105], [2.669, 4.063, 19.28], [1.392, 2.459, 18.871], [-0.17, 9.401, 22.502], [7.802, 2.404, 22.696], [1.082, 2.405, 24.088], [2.228, 7.656, 24.517], [7.848, 4.155, 19.154], [3.067, 1.735, 10.812], [2.777, 7.546, 18.713], [7.38, 4.602, 17.196], [9.389, 5.824, 18.57], [1.367, 5.522, 18.579], [0.183, 10.093, 16.652], [10.465, 7.176, 14.083], [9.134, 2.16, 15.362], [6.112, 8.713, 11.231], [5.045, 9.151, 13.87], [3.88, 10.009, 11.692], [8.599, 4.752, 12.816], [9.112, 5.676, 15.519], [1.265, 9.331, 12.021], [6.797, 9.167, 19.17], [6.91, 0.37, 16.148], [0.508, 3.619, 16.326], [6.29, 2.322, 9.676], [7.577, 7.296, 16.93], [2.538, 3.491, 15.903], [5.597, 2.785, 16.807]]}, "run_times": ["melt and quench of 2 cells with the learned potential PET-MAD, 64 runs (165 atoms): 2,866 to 7,043 s each on 4 vCPUs (AMD EPYC, Intel Xeon).", "r²SCAN relaxation, 124 runs (165 atoms): 115 to 1,288 s each on 16 vCPUs (AMD EPYC, Intel Xeon).", "HSE06 single point, 4 runs (165 atoms): 513 to 999 s each on 16 vCPUs (AMD EPYC, Intel Xeon)."]}